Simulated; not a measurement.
{"formula": "Na4SiO4", "space_group": "P-1", "property": "lattice thermal conductivity", "of": {"temperature_K": 300}, "method": {"name": "the phonons' Boltzmann equation with three-phonon, four-phonon and isotope scattering, and wave-like tunnelling between branches, on forces from r²SCAN", "program": "The DFT code, phono3py 4.13 and FourPhonon 1.3, with our own scripts for the force constants", "known_error": "In our test of r²SCAN near 300 K on 44 crystals that are bonded in three dimensions, it lay typically 13% above single crystals' measured values and 50% above polycrystals', and one in ten was off by a factor of 2."}, "notes": ["The crystal is taken as perfectly ordered, and any mixing of its elements on one kind of site, as in a solid solution, would usually lower the conductivity, and greatly if their masses differ widely.", "The conductivity is a mean over directions, for the perfect lattice as it is at 0 K, whether or not that survives to this temperature.", "The force constants were fitted to the forces in 142 randomly displaced supercells, with Born charges found by perturbation theory with r²SCAN.", "The strongest bonds set the cubic forces' share, which says little of a loosely held atom.", "The carriers' medians are weighted by the heat that each mode carries, and that of the free path needn't be the product of the other two. These medians follow whichever modes still carry the heat, so more scattering can raise them.", "Branches are counted from the lowest at each wavevector.", "The phonons' mesh has 405 wavevectors, and a listed mode's share of the heat is that of all its equivalent wavevectors together. The modes nearest Γ also stand for the longer waves that the mesh misses, so their shares, and those of the lowest frequencies, depend on the mesh.", "Tunnelling between branches is in the conductivity, and is left out of the shares of the heat and of the medians.", "An element's sites are numbered in the order in which the structure lists them.", "Wavevectors q are in the reciprocal axes of the conventional cell.", "The remaining notes are on the crystal's structure and ground state.", "The gap in r²SCAN is typically 20 to 30% too narrow, by our tests."], "structure": {"cell": {"a": 5.554, "b": 5.561, "c": 8.387, "alpha": 71.81, "beta": 80.85, "gamma": 67.52}, "sites": [["Na", "2i", 0.2315, 0.4825, 0.0622], ["Na", "2i", 0.2362, 0.597, 0.67], ["Na", "2i", 0.2566, 0.2357, 0.4814], ["Na", "2i", 0.2665, 0.0457, 0.8901], ["Si", "2i", 0.2242, 0.843, 0.252], ["O", "2i", 0.0419, 0.15, 0.1479], ["O", "2i", 0.0414, 0.6534, 0.3061], ["O", "2i", 0.3537, 0.8466, 0.4129], ["O", "2i", 0.4638, 0.7089, 0.1255]], "relaxed_in": "r²SCAN", "starting_structure": "a calculated one from the Materials Project"}, "values": {"conductivity_W_per_m_K": 2.9, "conductivity_by_axis_W_per_m_K": {"a": 3.0, "b": 2.8, "c": 2.9}, "principal_conductivities_W_per_m_K": [2.7, 2.8, 3.2], "isotopically_pure_conductivity_W_per_m_K": 2.9, "conductivity_in_100_nm_grains_W_per_m_K": 2.5, "conductivity_by_axis_within_one_100_nm_grain_W_per_m_K": {"a": 2.5, "b": 2.4, "c": 2.5}, "frequency_below_which_heat_is_carried_in_100_nm_grains_cm-1": {"50%": 82, "90%": 221}, "percent_of_heat_by_the_lowest_three_branches_in_100_nm_grains": 60, "lattice_thermal_diffusivity_mm2_per_s": 1.1, "isochoric_heat_capacity_MJ_per_m3_K": 2.54, "heat_carriers": {"median_free_path_nm": 12, "median_speed_km_per_s": 3.3, "median_lifetime_ps": 3.5, "percent_of_heat_capacity_that_carries_half_the_heat": 0.82}, "frequency_below_which_heat_is_carried_cm-1": {"50%": 71, "90%": 207}, "percent_of_heat_by_frequency_cm-1": {"0 to 50": 29, "50 to 100": 38, "100 to 150": 13, "150 to 200": 9, "200 to 250": 5, "250 to 300": 2, "over 300": 4}, "percent_of_heat_by_branch": {"1": 20, "2": 28, "3": 19, "4": 5, "5": 3, "6": 3, "7 to 54": 23}, "modes_that_carry_the_most_heat": [{"branch": 3, "at": "q = (1/9, 0, 0)", "equivalent_wavevectors": 2, "frequency_cm-1": 48, "speed_km_per_s": 6.6, "lifetime_ps": 11, "percent_of_heat": 3.1}, {"branch": 3, "at": "q = (0, 0, 1/5)", "equivalent_wavevectors": 2, "frequency_cm-1": 53, "speed_km_per_s": 6.2, "lifetime_ps": 9.1, "percent_of_heat": 2.8}, {"branch": 2, "at": "q = (1/9, 1/9, 0)", "equivalent_wavevectors": 2, "frequency_cm-1": 33, "speed_km_per_s": 3.8, "lifetime_ps": 26, "percent_of_heat": 2.6}, {"branch": 2, "at": "q = (0, 0, 1/5)", "equivalent_wavevectors": 2, "frequency_cm-1": 34, "speed_km_per_s": 4.1, "lifetime_ps": 15, "percent_of_heat": 2.0}, {"branch": 3, "at": "q = (0, 1/9, 0)", "equivalent_wavevectors": 2, "frequency_cm-1": 46, "speed_km_per_s": 6.0, "lifetime_ps": 7.2, "percent_of_heat": 1.7}, {"branch": 3, "at": "q = (1/9, 1/9, 1/5)", "equivalent_wavevectors": 2, "frequency_cm-1": 67, "speed_km_per_s": 6.2, "lifetime_ps": 6.0, "percent_of_heat": 1.7}, {"branch": 2, "at": "q = (0, 1/9, 0)", "equivalent_wavevectors": 2, "frequency_cm-1": 30, "speed_km_per_s": 4.0, "lifetime_ps": 14, "percent_of_heat": 1.5}, {"branch": 1, "at": "q = (1/9, 1/9, 0)", "equivalent_wavevectors": 2, "frequency_cm-1": 31, "speed_km_per_s": 3.7, "lifetime_ps": 16, "percent_of_heat": 1.5}], "heat_capacity_weighted_anharmonic_linewidth_percent_of_frequency": 3.2, "cubic_forces_at_classical_thermal_displacements_percent_of_harmonic": 17, "four_phonon_percent_of_heat_carrying_phonons_scattering": 12, "tunnelling_percent_of_conductivity": 20}, "ground_state": {"method": "r²SCAN", "program": "dft", "energy_above_hull_meV_per_atom": 0, "magnetic_order": "none"}, "notes_on_the_results": {"notes": ["The direction of the lowest principal value lies 45° from c.", "The conductivity would be 12% higher without four-phonon scattering, and 1% lower in the relaxation-time approximation.", "Our own correction for the longest sound waves, which phono3py's mesh samples poorly, gives 12% of the conductivity.", "The grains' walls are taken to scatter every phonon. The conductivity in grains includes 0.59 W/(m K) of tunnelling, which was calculated again with the walls' scattering added to the modes' widths. The values by axis within one grain include tunnelling.", "Tunnelling isn't calculated again for the mean values without four-phonon scattering and with one isotope of each element, but is held at 0.59 W/(m K).", "By the fitted force constants, the lowest optical mode at Γ is 86 cm⁻¹, with 73% of its kinetic energy on Na (47% on Na2 and 24% on Na3) and 27% on O (15% on O3); and the lowest mode of the waves that double the cell, at q = (0, 0, 1/2), is 53 cm⁻¹, with 67% of its kinetic energy on Na (25% on Na2 and 19% on Na4) and 27% on O (13% on O1). A mode can be low because its atoms are heavy, so these shares needn't show which atom is held most loosely.", "A separate calculation of its harmonic spectrum, by frozen waves, found no imaginary mode at its own wavevectors."]}, "run_times": {"this_property": ["Drawing of randomly displaced supercells: 3 s on 4 vCPUs (AMD EPYC).", "r²SCAN single point, 132 runs: from 4 s (72 atoms, 4 k-points) to 17 s (90 atoms, 2×2×2 k-mesh) on 16 vCPUs, summing to 20 min.", "r²SCAN single point, 14 runs (54 atoms): from 6 s (4 k-points) to 17 s (6 k-points) on 4 vCPUs (AMD EPYC), summing to 2.9 min.", "r²SCAN DFPT permittivity and Born charges with their ground state (18 atoms, 48 k-points, further k-points of its own for the field's response): 20 s on 16 vCPUs (AMD EPYC).", "phono3py and FourPhonon, phonon Boltzmann transport with three-phonon scattering and randomly sampled four-phonon processes, after a fit of force constants to given forces (18 atoms, 405 three-phonon q-points): 14 min on 16 vCPUs (AMD EPYC).", "Together these used 9.4 vCPU-hours."]}}